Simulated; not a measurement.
{"formula": "Sr4SiAs4", "space_group": "P4_2/nmc", "property": "electric field gradients and quadrupole couplings", "method": {"name": "r²SCAN+rVV10", "program": "dft", "known_error": "In our tests on 74 crystals, 83 quadrupole couplings of various elements lay typically 10% from the measured ones, and within 25% four times in five, though small ones can be far off."}, "notes": ["The gradients are for atoms at rest. Vzz is the tensor's principal value of largest size. A coupling is the size of eQVzz/h, for the isotope's tabulated quadrupole moment Q (Stone, IAEA, INDC(NDS)-0833, 2021)."], "caution": "Some of these results are doubtful; see the notes after them.", "structure": {"origin_choice": 2, "cell": {"a": 8.884, "c": 6.505}, "sites": [["Sr", "8g", 0.25, 0.0184, 0.5661], ["Si", "2a", 0.75, 0.25, 0.75], ["As", "8g", 0.25, 0.5248, 0.0487]], "relaxed_in": "r²SCAN+rVV10", "starting_structure": "a calculated one from the Alexandria database"}, "values": {"sites": {"Sr": {"Vzz_1e21_V_per_m2": -2.51, "asymmetry": 0.91, "isotope": "87Sr", "quadrupole_coupling_size_MHz": 18.5, "highest_NQR_line_MHz": 2.87}, "Si": {"Vzz_1e21_V_per_m2": 0.193, "asymmetry": 0.0}, "As": {"Vzz_1e21_V_per_m2": 18.6, "asymmetry": 0.43, "Vzz_axis": "towards a neighbouring Si", "isotope": "75As", "quadrupole_coupling_size_MHz": 140, "highest_NQR_line_MHz": 72.0}}}, "ground_state": {"method": "r²SCAN+rVV10", "program": "dft", "energy_above_hull_meV_per_atom": 31, "magnetic_order": "none"}, "notes_on_the_results": {"notes": ["By Löwdin's projections, As's p orbital along the axis of Vzz holds 1.09 electrons, and the two across it 1.44 each on average. These counts move charge from anions to cations, so they compare only between sites with like neighbours, and to about 0.03 electron. In our tests such counts followed large changes of a gradient, but not always those of about 10%.", "Where the asymmetry is near 1, Vzz's sign and axis say little.", "The remaining notes are on the crystal's structure and ground state.", "The crystal lies 31 meV per atom above another structure of this formula, one from the Materials Project in space group P-43n.", "At its size, the gap in r²SCAN+rVV10 is typically 20 to 40% too narrow, by our tests, and can be under half the real one."]}, "run_times": {"this_property": ["r²SCAN+rVV10 single point with electric field gradients (18 atoms, 72 k-points): 24 s on 4 vCPUs (AMD EPYC).", "r²SCAN+rVV10 single point (18 atoms, 72 k-points): 31 s on 4 vCPUs (AMD EPYC).", "Together these used 3.7 vCPU-minutes."]}}